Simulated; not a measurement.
{"formula": "SrGdAgTe2Se", "space_group": "Cmcm", "property": "electric field gradients and quadrupole couplings", "method": {"name": "r²SCAN+rVV10", "program": "dft", "known_error": "In our tests on 74 crystals, none a known magnet or with a U, 83 quadrupole couplings lay typically 10% from the measured ones, but small ones can be far off, and in four salts with nearly degenerate d orbitals Fe's Mössbauer splittings were mostly 1.6 to 3 times too large."}, "notes": ["The gradients are for atoms at rest. Vzz is the tensor's principal value of largest size. A coupling is the size of eQVzz/h, for the isotope's tabulated quadrupole moment Q (Stone, IAEA, INDC(NDS)-0833, 2021).", "Spin–orbit coupling is left out, which can move the gradients at and beside Gd and Te. In our tests it moved some heavy elements' by next to nothing, and Bi's in Bi₂Se₃ by over half.", "The gradient at Gd is less sure than the known error says: in our tests on three metals, Gd's was 0.4 to 1.6 times the measured one.", "The gradients are those of the magnetic state, whose order, uneven filling of the orbitals or slight distortion can give a site a gradient or an asymmetry that the structure's symmetry forbids. Where it makes a site's atoms differ, the largest is given. An NQR line leaves out the hyperfine field of that order, which would split it.", "The remaining notes are on the crystal's structure and ground state.", "The gap in r²SCAN+rVV10 is typically 20 to 30% too narrow, by our tests.", "With spin–orbit coupling a gap in r²SCAN+rVV10 is usually too narrow, so it needn't be nearer the real one than the gap without.", "r²SCAN+rVV10 can choose the wrong magnetic order, or give one to a crystal that really has none."], "caution": "Some of these results are doubtful; see the notes after them.", "structure": {"cell": {"a": 4.387, "b": 14.508, "c": 10.86}, "sites": [["Ag", "4c", 0, 0.4772, 0.25], ["Sr", "4c", 0, 0.7379, 0.25], ["Gd", "4a", 0, 0, 0], ["Te", "8f", 0, 0.3533, 0.0565], ["Se", "4c", 0, 0.0819, 0.25]], "relaxed_in": "r²SCAN+rVV10", "starting_structure": "a calculated one from the Open Quantum Materials Database"}, "values": {"sites": {"Ag": {"Vzz_1e21_V_per_m2": -0.95, "asymmetry": 0.92}, "Sr": {"Vzz_1e21_V_per_m2": -1.48, "asymmetry": 0.06, "isotope": "87Sr", "quadrupole_coupling_size_MHz": 10.9, "highest_NQR_line_MHz": 1.82}, "Gd": {"Vzz_1e21_V_per_m2": -3.14, "asymmetry": 0.87, "Vzz_axis": "at 41° to its shortest bond (to Se)", "isotope": "155Gd", "quadrupole_coupling_size_MHz": 96.4, "highest_NQR_line_MHz": 53.9}, "Te": {"Vzz_1e21_V_per_m2": 13.8, "asymmetry": 0.02}, "Se": {"Vzz_1e21_V_per_m2": -8.62, "asymmetry": 0.83}}}, "ground_state": {"method": "r²SCAN+rVV10", "program": "dft", "energy_above_hull_meV_per_atom": 16, "magnetic_order": "antiferromagnetic", "kind_of_order_is_decided_in_this_method": false}, "notes_on_the_results": {"notes": ["Where the asymmetry is near 1, Vzz's sign and axis say little.", "The remaining notes are on the crystal's structure and ground state.", "The magnetic order is undecided, since the lowest states are too close to rank with confidence.", "The gap depends on the order: in r²SCAN+rVV10 and on the same k-points, another state, with a net moment of 7.0 μB per formula unit, has a gap that is 0.24 eV narrower.", "The ground state's band edges weren't searched for again with spin–orbit coupling, so its gap with that may be too wide."]}, "run_times": {"this_property": ["r²SCAN+rVV10 single point with electric field gradients (24 atoms, 90 k-points, spin-polarised): 2.9 min on 16 vCPUs (Intel Xeon)."]}}